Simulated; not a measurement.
{"material": "amorphous SiO₂/largely crystalline HfO₂ with an oxide layer of 75% Eu and 25% Ga", "family": "dipole layers between amorphous silica and largely crystalline hafnia", "design": {"dopant": "Ga", "codopant": "Eu", "share": 75}, "added_cations_1e14_per_cm2": {"Eu": 5.44, "Ga": 1.81}, "method": "Learned potentials made this structure. NEP89 quenched the two films, and PET-MAD relaxed them, and then, with every mass set to 25 u, melted the middle of the stack at 5000 K, held it at 3200 K for 4.5 ps, cooled it to 1400 K in 9 ps and then to 100 K, and relaxed it. r²SCAN in VASP at 420 eV (PAW, Γ point, dipole correction) then relaxed it for up to 12 steps, towards 0.12 eV/Å. Atoms tagged 0 stayed where the potentials put them, and those tagged 2 moved as one body. A threshold shift is the vacuum step of a blank, which is the same stack with a layer of HfO₂, less this stack's. The learned potential is poor for open 4f shells, so it melted Y in place of Eu, and only the DFT relaxation tells the two apart. There Eu is trivalent, with its 4f electrons held in the core, so their levels are left out of the gap. Our DFT code has no PAW file of Eu, Gd or Yb with 4f in the core, so VASP calculated these cells. The undoped ones are our DFT code's.", "check_against_measurements": "This method missed its check: for six elements, differences between mean shifts were 0.32 V off, where 0.25 was allowed and predicting no change gives 0.44. That supports a large change's direction, and not its size. The other quantities are unchecked. No measured shift was compared for Eu. No measured shift was compared for Ga.", "limits": "There is no silicon channel, gate metal or fixed charge, and the layer was put at the interface by hand. The potentials have no explicit long-range electrostatics. PET-MAD's energies favour large dipoles more than r²SCAN's do, so it probably exaggerates differences between layers. The slab's free faces can set its gap. The melt's height is fixed by an assumed volume for each oxide, which the added thickness mostly repeats.", "note": "This is one small glass. Its step scatters from glass to glass by 0.6 to 1.2 V, depending on the layer, so only the mean of many is a prediction. A state's shares are of its weight inside VASP's PAW spheres, and another division would give other shares.", "zero_of_the_shifts": "The blank only adds HfO₂ to HfO₂, which should shift nothing, yet its vacuum step lies 0.26 ± 0.05 V from that of the stack with no layer, for an unknown cause. So the zero of these shifts is unsure by about that much, and those from the blank were mostly more negative than the measured ones.", "threshold_shift_of_all_cells_V": {"mean": -0.338, "standard_error": 0.074, "cells": 128, "mean_from_the_stack_with_no_layer": -0.073}, "r2SCAN": {"vacuum_step_hafnia_less_silica_eV": -1.379, "slab_gap_eV": 4.451, "highest_filled_state_shares": {"Si": 0.0, "O": 0.94, "Hf": 0.05, "Ga": 0.0, "Eu": 0.01}, "lowest_empty_state_shares": {"Si": 0.01, "O": 0.26, "Hf": 0.37, "Ga": 0.05, "Eu": 0.3}, "threshold_shift_V": -0.129, "largest_force_left_eV_per_angstrom": 0.111, "dopants": {"Eu": {"effective_coordination_number": 5.31, "oxygen_bond_angstrom": 2.29, "share_of_its_oxygens_on_Si": 0.35, "share_of_its_oxygens_on_Hf": 0.62}, "Ga": {"effective_coordination_number": 4.37, "oxygen_bond_angstrom": 1.875, "share_of_its_oxygens_on_Si": 0.56, "share_of_its_oxygens_on_Hf": 0.33}}, "Si_O_Si_bridges": 42, "oxygens_on_one_Si": 12, "O_O_bonds": 0}, "structure_from_the_learned_potentials": {"cell_angstrom": [10.5, 10.5, 29.0], "elements": "Si O O O O O O Si O Si O O Si O Si Si O O O O O O O Si O Si Si Si O Si O O Si O Si O O O Si Si O O O O O O Si Si O O O O O O Si Si O O O O O Si Si O O O O Si O Si O Si O Hf Hf O Hf Hf Hf O O Hf Hf O O Hf Hf O Hf O O O O O O O Hf O Hf Hf O O O Hf O O O O O O Hf O O Hf O O O Hf O O O Hf O O O Hf O Hf O O O O O O O Hf Hf O Hf Hf O O O O O Ga O Eu O O Eu O O O O O O Eu O Eu Eu O Ga Eu", "tags": "00010101010100010110011010101001110000010110100111100011001011001011111012222121222122121121212221111221221122111111122222211221112121211221211111111111111111111111", "positions_angstrom": [[4.192, 7.309, 6.227], [10.113, 2.678, 6.903], [5.676, 0.878, 5.105], [3.63, 5.192, 12.183], [7.445, 2.252, 6.611], [5.264, 7.254, 12.337], [2.158, 2.069, 6.382], [6.189, 8.328, 11.538], [2.629, 6.923, 6.0], [2.441, 4.256, 11.587], [1.363, 6.406, 8.328], [1.965, 7.842, 10.672], [7.486, 5.762, 8.561], [6.693, 7.176, 8.448], [5.198, 10.013, 5.924], [8.207, 0.356, 9.735], [8.448, 8.192, 6.361], [7.865, 5.376, 10.079], [8.908, 5.761, 12.552], [10.499, 6.681, 5.96], [5.989, 3.708, 5.237], [2.973, 2.977, 10.751], [10.052, 6.864, 10.367], [3.377, 1.341, 7.177], [1.759, 7.477, 13.305], [1.363, 6.176, 6.7], [0.115, 0.606, 11.628], [5.959, 2.256, 5.987], [6.387, 9.624, 12.46], [1.162, 3.162, 7.063], [6.44, 9.789, 6.945], [0.763, 6.33, 16.219], [1.111, 6.611, 9.961], [9.226, 0.157, 10.959], [8.837, 1.728, 7.208], [5.156, 6.067, 5.868], [8.263, 9.516, 8.764], [6.666, 4.734, 7.607], [5.213, 7.354, 9.065], [1.201, 7.376, 17.449], [4.788, 8.552, 5.321], [4.807, 1.142, 12.311], [4.937, 6.024, 10.037], [4.737, 2.256, 7.087], [6.788, 0.726, 10.454], [1.644, 3.34, 8.619], [6.424, 5.077, 6.013], [6.359, 0.713, 12.038], [7.297, 1.545, 13.021], [2.58, 1.271, 13.891], [1.711, 3.86, 12.982], [8.926, 6.031, 7.878], [8.643, 1.626, 8.815], [3.774, 10.405, 6.593], [3.804, 0.367, 13.323], [8.668, 6.412, 11.09], [4.245, 7.67, 7.825], [7.83, 5.786, 5.513], [5.385, 8.588, 10.127], [1.404, 4.589, 6.377], [0.994, 8.839, 16.751], [1.954, 8.596, 12.172], [8.938, 6.659, 6.367], [8.978, 0.225, 6.595], [10.323, 1.674, 12.848], [2.813, 1.052, 8.675], [1.518, 5.206, 10.672], [2.106, 2.152, 9.647], [0.981, 1.358, 10.48], [5.065, 5.771, 11.687], [7.66, 7.691, 11.257], [8.029, 9.513, 7.153], [8.157, 4.385, 15.008], [9.535, 1.48, 23.468], [4.287, 9.313, 22.367], [0.788, 7.874, 23.892], [6.036, 1.478, 23.469], [0.853, 2.873, 18.589], [9.535, 6.729, 23.467], [6.068, 9.465, 18.373], [2.537, 8.197, 22.075], [7.785, 9.316, 22.37], [2.536, 6.726, 23.464], [4.27, 4.275, 20.203], [0.782, 5.434, 23.834], [0.786, 4.063, 22.366], [9.359, 5.568, 19.584], [7.781, 5.436, 23.841], [2.514, 0.32, 19.785], [0.865, 9.64, 20.26], [7.787, 2.628, 23.894], [5.96, 6.852, 18.012], [6.036, 2.949, 22.079], [0.624, 6.734, 18.91], [7.787, 7.878, 23.895], [4.285, 7.874, 23.893], [7.784, 4.066, 22.369], [2.477, 1.747, 17.885], [7.776, 8.206, 18.412], [6.029, 0.404, 19.81], [7.757, 6.797, 19.951], [2.536, 2.946, 22.074], [4.284, 2.625, 23.893], [4.322, 8.301, 18.527], [7.781, 0.187, 23.843], [9.524, 0.227, 21.884], [7.812, 4.273, 20.05], [4.257, 6.761, 19.919], [0.788, 2.625, 23.892], [2.531, 0.222, 21.882], [2.501, 5.688, 19.668], [4.275, 9.516, 20.265], [2.753, 7.037, 17.911], [4.226, 2.952, 18.58], [7.748, 1.46, 19.721], [5.86, 4.15, 18.165], [8.784, 6.409, 17.645], [0.786, 9.313, 22.366], [9.534, 8.201, 22.079], [6.031, 0.226, 21.883], [0.782, 0.184, 23.836], [4.286, 4.064, 22.366], [2.532, 5.472, 21.881], [7.908, 1.342, 16.091], [0.78, 9.741, 12.164], [6.036, 6.726, 23.468], [6.03, 5.475, 21.881], [6.029, 5.551, 19.699], [0.913, 1.667, 20.106], [9.684, 4.062, 17.932], [4.286, 0.183, 23.838], [5.667, 1.52, 17.877], [6.037, 8.199, 22.079], [4.238, 1.581, 20.02], [9.523, 5.476, 21.882], [5.359, 6.669, 16.009], [9.594, 0.246, 19.817], [9.535, 2.95, 22.079], [2.536, 1.477, 23.466], [9.614, 5.127, 16.228], [4.285, 5.432, 23.837], [9.456, 9.282, 18.462], [2.529, 4.214, 18.311], [0.693, 4.412, 20.144], [6.206, 4.84, 12.33], [1.12, 2.361, 14.072], [9.875, 1.429, 18.105], [7.661, 2.698, 18.018], [7.788, 8.983, 16.466], [7.745, 9.518, 20.264], [2.062, 5.668, 14.367], [3.043, 9.806, 18.109], [3.273, 9.523, 12.545], [4.651, 8.458, 16.388], [4.44, 0.059, 14.81], [6.797, 6.69, 14.75], [0.337, 3.82, 15.164], [9.597, 10.272, 16.54], [0.507, 1.049, 15.435], [6.113, 10.34, 16.234], [2.432, 0.067, 16.113], [3.894, 5.597, 15.387], [7.405, 5.475, 13.573], [8.697, 2.33, 14.309]]}, "structure_after_r2SCAN": {"cell_angstrom": [10.5, 10.5, 29.0], "elements": "Si O O O O O O Si O Si O O Si O Si Si O O O O O O O Si O Si Si Si O Si O O Si O Si O O O Si Si O O O O O O Si Si O O O O O O Si Si O O O O O Si Si O O O O Si O Si O Si O Hf Hf O Hf Hf Hf O O Hf Hf O O Hf Hf O Hf O O O O O O O Hf O Hf Hf O O O Hf O O O O O O Hf O O Hf O O O Hf O O O Hf O O O Hf O Hf O O O O O O O Hf Hf O Hf Hf O O O O O Ga O Eu O O Eu O O O O O O Eu O Eu Eu O Ga Eu", "tags": "00010101010100010110011010101001110000010110100111100011001011001011111012222121222122121121212221111221221122111111122222211221112121211221211111111111111111111111", "positions_angstrom": [[4.192, 7.309, 6.227], [10.113, 2.678, 6.903], [5.676, 0.878, 5.105], [3.482, 5.222, 12.095], [7.445, 2.252, 6.611], [5.157, 7.256, 12.3], [2.158, 2.069, 6.382], [6.145, 8.318, 11.545], [2.629, 6.923, 6.0], [2.321, 4.212, 11.548], [1.363, 6.406, 8.328], [1.922, 7.746, 10.624], [7.486, 5.762, 8.561], [6.693, 7.176, 8.448], [5.198, 10.013, 5.924], [8.137, 0.358, 9.683], [8.448, 8.192, 6.361], [7.834, 5.352, 10.072], [8.885, 5.644, 12.505], [10.499, 6.681, 5.96], [5.989, 3.708, 5.237], [2.884, 2.927, 10.758], [9.989, 6.88, 10.349], [3.377, 1.341, 7.177], [1.758, 7.595, 13.308], [1.363, 6.176, 6.7], [0.026, 0.55, 11.512], [5.959, 2.256, 5.987], [6.346, 9.686, 12.372], [1.162, 3.162, 7.063], [6.44, 9.789, 6.945], [0.602, 6.08, 16.021], [1.032, 6.557, 9.929], [9.079, 0.143, 10.957], [8.837, 1.728, 7.208], [5.156, 6.067, 5.868], [8.263, 9.516, 8.764], [6.666, 4.734, 7.607], [5.213, 7.354, 9.065], [1.008, 7.121, 17.254], [4.788, 8.552, 5.321], [4.671, 1.139, 12.016], [4.868, 6.027, 9.991], [4.737, 2.256, 7.087], [6.651, 0.688, 10.234], [1.644, 3.34, 8.619], [6.424, 5.077, 6.013], [6.223, 0.744, 11.802], [7.119, 1.712, 12.676], [2.494, 1.248, 13.588], [1.61, 3.815, 12.946], [8.926, 6.031, 7.878], [8.643, 1.626, 8.815], [3.774, 10.405, 6.593], [3.693, 0.351, 13.026], [8.633, 6.38, 11.085], [4.245, 7.67, 7.825], [7.83, 5.786, 5.513], [5.388, 8.583, 10.117], [1.404, 4.589, 6.377], [0.823, 8.548, 16.506], [1.89, 8.581, 12.047], [8.938, 6.659, 6.367], [8.978, 0.225, 6.595], [10.256, 1.628, 12.7], [2.813, 1.052, 8.675], [1.359, 5.135, 10.646], [2.053, 2.117, 9.625], [0.887, 1.281, 10.352], [4.941, 5.777, 11.629], [7.608, 7.635, 11.334], [8.029, 9.513, 7.153], [7.908, 4.263, 14.884], [9.341, 1.161, 23.114], [4.093, 8.995, 22.013], [0.594, 7.556, 23.538], [5.842, 1.16, 23.115], [0.668, 2.593, 18.257], [9.341, 6.411, 23.113], [5.865, 9.189, 18.072], [2.343, 7.878, 21.721], [7.591, 8.998, 22.016], [2.342, 6.407, 23.11], [4.052, 3.979, 19.876], [0.589, 5.115, 23.48], [0.592, 3.744, 22.012], [9.174, 5.287, 19.315], [7.587, 5.117, 23.486], [2.313, 0.059, 19.468], [0.676, 9.358, 19.924], [7.593, 2.31, 23.54], [5.792, 6.616, 17.71], [5.842, 2.63, 21.725], [0.44, 6.458, 18.695], [7.593, 7.559, 23.541], [4.091, 7.556, 23.539], [7.59, 3.747, 22.014], [2.31, 1.458, 17.627], [7.594, 7.954, 18.146], [5.82, 0.124, 19.483], [7.55, 6.499, 19.654], [2.342, 2.628, 21.719], [4.09, 2.306, 23.539], [4.133, 8.023, 18.25], [7.587, -0.132, 23.489], [9.33, -0.092, 21.529], [7.624, 3.982, 19.733], [4.095, 6.458, 19.608], [0.594, 2.306, 23.538], [2.338, -0.097, 21.528], [2.338, 5.368, 19.357], [4.097, 9.222, 19.947], [2.562, 6.766, 17.668], [4.031, 2.67, 18.268], [7.552, 1.138, 19.4], [5.644, 3.894, 17.874], [8.633, 6.19, 17.408], [0.592, 8.994, 22.012], [9.341, 7.882, 21.725], [5.837, -0.093, 21.529], [0.589, -0.135, 23.482], [4.092, 3.745, 22.012], [2.339, 5.153, 21.527], [7.762, 1.082, 15.762], [0.666, 9.667, 12.03], [5.842, 6.408, 23.114], [5.836, 5.156, 21.527], [5.84, 5.279, 19.38], [0.708, 1.381, 19.771], [9.519, 3.841, 17.686], [4.092, -0.135, 23.484], [5.466, 1.256, 17.576], [5.843, 7.881, 21.725], [4.052, 1.293, 19.706], [9.33, 5.157, 21.528], [5.312, 6.567, 15.72], [9.416, -0.016, 19.48], [9.342, 2.632, 21.725], [2.342, 1.158, 23.112], [9.444, 4.938, 16.016], [4.092, 5.114, 23.483], [9.277, 9.023, 18.153], [2.344, 3.936, 17.969], [0.532, 4.101, 19.824], [6.059, 4.792, 12.212], [1.023, 2.236, 13.976], [9.684, 1.179, 17.787], [7.495, 2.466, 17.713], [7.59, 8.675, 16.206], [7.554, 9.214, 19.933], [2.04, 5.65, 14.243], [2.834, 9.497, 17.856], [3.203, 9.529, 12.212], [4.383, 8.258, 16.082], [4.33, -0.067, 14.473], [6.772, 6.705, 14.499], [0.074, 3.548, 15.038], [9.458, 9.963, 16.171], [0.488, 0.798, 15.21], [5.969, 10.132, 15.922], [2.363, -0.303, 15.797], [3.943, 5.38, 15.148], [7.301, 5.373, 13.421], [8.558, 2.251, 14.08]]}, "run_times": ["melt and quench of 2 cells with the learned potential PET-MAD, 64 runs (164 atoms): 2,820 to 4,438 s each on 4 vCPUs (AMD EPYC, Intel Xeon).", "r²SCAN relaxation in VASP, 128 runs (164 atoms): 998 to 4,667 s each on 16 vCPUs (AMD EPYC, Intel Xeon).", "HSE06 single point in VASP, 4 runs (164 atoms): 1,735 to 1,908 s each on 16 vCPUs (AMD EPYC, Intel Xeon)."]}